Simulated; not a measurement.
{"material": "amorphous As₁₆Se₄₈S₂₆Te₁₀", "nominal_atomic_percent": {"As": 16.0, "S": 26.0, "Se": 48.0, "Te": 10.0}, "how_its_cells_were_made": "A learned potential (a NEP) cooled 6 melts of about 100 atoms (starting temperature 1200 K) at 0.7 K/ps, under 0.3 GPa, and another, PET-MAD, annealed them. VASP, in r²SCAN+rVV10 without spin, then relaxed each glass's atoms and volume at 0 K. The melts were cooled under a load, which was chosen to bring six trial glasses near their measured densities. So fast a quench leaves more disorder than a real glass has, and the composition may really crystallise or unmix.", "cells": 5, "density": {"method": "The volume that VASP's r²SCAN+rVV10 gave after the learned potential's quench.", "known_error": "It was about 4% under the measured density in 32 chalcogenide glasses and films.", "g_per_cm3": 3.96}, "thermal_conductivity": {"method": "Calculated by the harmonic theory of Allen and Feldman, in r²SCAN+rVV10 without spin, by our plane-wave PAW DFT code. That relaxed each cell's atoms again at its volume, to 0.003 eV/Å, and found its force constants by perturbation theory, at 300 eV and Γ. They were interpolated to 4×4×4 wavevectors, with the long-ranged forces of the Born charges. Those forces are left out in cell 2, where the filled and empty levels at that k-point, which may be a defect's, lie within 0.5 eV, and the levels there are smeared by 0.05 eV. A mode's diffusivity sums its couplings to the others by the heat flux, and we gave that sum's delta function a Gaussian's standard deviation of 0.39 to 0.4 meV, which is four spacings of the lower half of the modes. The modes have Bose–Einstein statistics, and the structure is frozen at every temperature. Anharmonicity, the long free paths of sound waves, any electrons' heat and a film's interfaces are left out.", "known_error": "It usually reads low, and it failed its check on changes. For about 35 chalcogenide glasses and films at room temperature, it gave a median of about 0.75 of the measured value, and 0.6 to 1.15 for eight in ten. Most bulk selenides read about 0.7, as did Ge₂Sb₂Te₅, the best-measured film, while one laboratory's films and two Te-rich glasses mostly read high. It followed the changes among bulk Ge–Ga–Se glasses, but among like tellurides it did worse than assuming none. Other temperatures are unchecked, and many such glasses soften or crystallise below 600 K.", "numerical_tests": "In tests on about ten chalcogenide cells, another k-point moved the value at 300 K by up to 4%, and the recommended 500 eV by about 1% at most. Leaving out the Born charges' forces lowered it by 2 to 6%. VASP's force constants, with our own sum, gave 7% more in one cell. Twice the atoms moved GeSe₂'s by −1 ± 3%.", "cautions": ["Some of these results are doubtful; see the notes after them."], "at_300_k_w_per_m_k": 0.134, "its_standard_error_over_the_cells": 0.005, "by_cell_at_300_k_w_per_m_k": {"1": 0.128, "2": 0.15, "3": 0.139, "4": 0.131, "5": 0.122}, "thermal_diffusivity_at_300_k_mm2_per_s": 0.103, "by_temperature_w_per_m_k": {"100 K": 0.125, "150 K": 0.13, "200 K": 0.132, "250 K": 0.134, "300 K": 0.134, "400 K": 0.135, "500 K": 0.135, "600 K": 0.135}, "notes_on_the_results": {"cautions": ["In cells 2, 3, 4 and 5, some interpolated modes away from Γ are imaginary, and are left out."]}}, "minimum_thermal_conductivity": {"method": "Cahill and Pohl's formula, for comparison, with the speeds of sound from Voigt's averages of VASP's r²SCAN+rVV10 elastic constants. For those a learned potential proposed how the ions follow a strain.", "known_error": "It reads high. For about 35 chalcogenides, the value at 300 K was a median 1.3 times the measured one, and 1.1 to 2.1 for eight in ten. Such cells' Young's moduli average about 14% under the measured ones, so the speeds are probably a little low.", "longitudinal_and_transverse_speeds_km_per_s": [2.1, 1.1], "at_300_k_w_per_m_k": 0.25, "at_high_temperature_w_per_m_k": 0.25}, "thermodynamics": {"method": "Our harmonic sums over the same r²SCAN+rVV10 modes of our DFT code, at constant volume.", "known_error": "They weren't checked against measurements. They leave out anharmonicity, expansion, the glass transition and the configurational entropy.", "heat_capacity_j_per_g_k": {"100 K": 0.237, "150 K": 0.283, "200 K": 0.307, "250 K": 0.321, "300 K": 0.329, "400 K": 0.338, "500 K": 0.343, "600 K": 0.345}, "vibrational_entropy_at_300_k_j_per_k_and_mole_of_atoms": 41.4, "zero_point_energy_mev_per_atom": 28.6}, "vibrations": {"method": "Our sums over the same harmonic r²SCAN+rVV10 modes and Allen–Feldman diffusivities of our DFT code, with the cells pooled. A participation ratio is 1 where all atoms share a mode's energy equally.", "known_error": "They weren't checked against measurements. In four cells of various glasses, VASP's wavenumbers agreed within about 5 cm⁻¹ (root mean square). So small a cell describes the lowest band poorly, and overstates a localised mode's participation ratio.", "columns": ["per cent of the modes", "their mean diffusivity in mm²/s", "per cent of the conductivity at 300 K", "their mean participation ratio at Γ", "per cent of the infrared intensity at Γ, by the Born charges of cells 1, 3, 4 and 5"], "by_wavenumber_per_cm": {"0 to 50": [19.1, 0.274, 54.2, 0.43, 3.1], "50 to 100": [24.1, 0.136, 33.7, 0.41, 7.9], "100 to 150": [14.7, 0.054, 8.1, 0.25, 10.3], "150 to 200": [8.7, 0.017, 1.5, 0.09, 9.4], "200 to 250": [11.8, 0.013, 1.5, 0.08, 22.4], "250 to 300": [7.9, 0.007, 0.5, 0.06, 14.9], "300 to 350": [6.2, 0.007, 0.4, 0.04, 20.1], "350 to 400": [5.7, 0.005, 0.2, 0.04, 10.0], "400 to 450": [0.9, 0.001, 0.0, 0.02, 0.9], "450 to 500": [0.7, 0.0, 0.0, 0.02, 0.8], "500 to 550": [0.1, 0.0, 0.0, 0.02, 0.0]}}, "dielectric_response": {"method": "Perturbation theory in r²SCAN+rVV10 by our DFT code, on one shifted k-point, with the ions' part from the harmonic modes at Γ. One soft mode can dominate that part in a cell, so these are medians over cells 1, 3, 4 and 5.", "known_error": "These weren't checked against measurements, and defect levels in a quenched cell's gap can inflate them. In 99 chalcogenide cells the electronic constant was a median 6% above that of a method in VASP, and the static one 9%. In cells 1 and 3, the program warned that the k-points may be too few for this response.", "electronic_dielectric_constant": 7.76, "static_dielectric_constant": 11.5, "mean_born_charges_e": {"As": 1.76, "S": -0.79, "Se": -0.33, "Te": 0.89}}, "notes_on_the_results": {"remarks": ["One melt gave no relaxation. The relaxation stalled."]}, "run_times": ["r²SCAN+rVV10 relaxation, perturbation theory with a field and Allen–Feldman sums in our DFT code, 4 runs (100 atoms): 988 to 1,159 s each on 16 vCPUs (AMD EPYC).", "r²SCAN+rVV10 relaxation, perturbation theory and Allen–Feldman sums in our DFT code (100 atoms): 922 s on 16 vCPUs (AMD EPYC)."]}